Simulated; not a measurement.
{"formula": "SnS", "space_group": "Cmcm", "property": "lattice thermal conductivity", "of": {"temperature_K": 300}, "method": {"name": "harmonic phonons by finite displacements in r²SCAN+rVV10", "program": "Our DFT code for the forces and phonopy 4.13 for the interpolation, with our own scripts for the force constants and sums", "known_error": "In our tests of r²SCAN, 11 of 136 crystals with a measured structure had an imaginary mode, and in 7 crystals whose lowest mode was at 20i to 73i cm⁻¹, VASP's lay within 9 cm⁻¹ of it."}, "notes": ["The values leave out spin–orbit coupling.", "The remaining notes are on the crystal's structure and ground state.", "A real form can lie above another if it is made at high pressure or temperature. DFT can also misrank two forms, as r²SCAN puts rutile above anatase, and hcp Co above bcc."], "caution": "Some of these results are doubtful; see the notes after them.", "structure": {"cell": {"a": 4.062, "b": 11.565, "c": 4.063}, "sites": [["Sn", "4c", 0, 0.1251, 0.25], ["S", "4c", 0, 0.3476, 0.25]], "relaxed_in": "r²SCAN+rVV10", "starting_structure": "a calculated one from the Materials Project"}, "values": {"conductivity_W_per_m_K": null}, "ground_state": {"method": "r²SCAN+rVV10", "program": "our DFT code", "energy_above_hull_meV_per_atom": 23, "magnetic_order": "none"}, "notes_on_the_results": {"notes": ["No conductivity was calculated, since the Boltzmann equation needs every phonon to be real.", "There are imaginary modes at 3 of the 6 wavevectors that were calculated. The lowest calculated mode is 94i cm⁻¹ at Γ. It has 79% of its kinetic energy on S and 21% on Sn, and moves the atoms mostly along c. S moves furthest. So the crystal would distort at 0 K, unless zero-point motion prevents it. Heat can make such a structure stable, which harmonic phonons can't show.", "The remaining notes are on the crystal's structure and ground state.", "The crystal lies 23 meV per atom above another structure of this formula, a measured one (COD 8104281) in space group Pnma.", "In r²SCAN+rVV10, a gap as narrow as this crystal's is often half the real one, or less."]}, "run_times": {"this_property": ["Our DFT code, r²SCAN+rVV10 single point (4 atoms, 576 k-points): 6 s on 4 vCPUs (AMD EPYC).", "Our DFT code, r²SCAN+rVV10 single point, 20 runs: from 6 s (4 atoms, 576 k-points) to 14 s (8 atoms, 288 k-points) on 16 vCPUs, summing to 3.4 min.", "Our DFT code, r²SCAN DFPT permittivity and Born charges with their ground state (4 atoms, 240 k-points, 750-point k-mesh for the density and further k-points of its own for the field's response): 65 s on 4 vCPUs (AMD EPYC).", "phonopy, phonon spectrum and thermal properties from given force constants (4 atoms): 2 s on 4 vCPUs (AMD EPYC).", "phonopy, phonon density of states from given force constants (4 atoms): 2 s on 4 vCPUs (AMD EPYC).", "Together these used 59 vCPU-minutes."]}}